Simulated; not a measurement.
{"material": "amorphous SiO₂/largely crystalline HfO₂ with an oxide layer of 75% Sn and 25% Sr", "family": "dipole layers between amorphous silica and largely crystalline hafnia", "design": {"dopant": "Sr", "codopant": "Sn", "share": 75}, "added_cations_1e14_per_cm2": {"Sn": 5.44, "Sr": 1.81}, "method": "Learned potentials made this structure. NEP89 quenched the two films, and PET-MAD relaxed them, and then, with every mass set to 25 u, melted the middle of the stack at 5000 K, held it at 3200 K for 4.5 ps, cooled it to 1400 K in 9 ps and then to 100 K, and relaxed it. r²SCAN at 500 eV (PAW, Γ point, dipole correction) then relaxed it for up to 12 steps, towards 0.12 eV/Å. Atoms tagged 0 stayed where the potentials put them, and those tagged 2 moved as one body. The undoped stacks' and crystalline oxides' values were calculated beforehand in the DFT code, with the same PAW files. A threshold shift is the vacuum step of a blank, which is the same stack with a layer of HfO₂, less this stack's.", "check_against_measurements": "This method missed its check: for six elements, differences between mean shifts were 0.32 V off, where 0.25 was allowed and predicting no change gives 0.44. That supports a large change's direction, and not its size. The other quantities are unchecked. No measured shift was compared for Sn. Measured with Sr alone, in other stacks: the most negative of five caps of unknown dose (Kirsch et al., Applied Physics Letters, 2008), whose shifts were 0.25 to 0.6 V in size (Sivasubramani et al., VLSI Symposium 2007).", "limits": "There is no silicon channel, gate metal or fixed charge, and the layer was put at the interface by hand. The potentials have no explicit long-range electrostatics. PET-MAD's energies favour large dipoles more than r²SCAN's do, so it probably exaggerates differences between layers. The slab's free faces can set its gap. The melt's height is fixed by an assumed volume for each oxide, which the added thickness mostly repeats.", "note": "This is one small glass. Its step scatters from glass to glass by 0.6 to 1.2 V, depending on the layer, so only the mean of many is a prediction. A state's shares are as the DFT code divides it among the atoms, and another division would give other shares.", "zero_of_the_shifts": "The blank only adds HfO₂ to HfO₂, which should shift nothing, yet its vacuum step lies 0.26 ± 0.05 V from that of the stack with no layer, for an unknown cause. So the zero of these shifts is unsure by about that much, and those from the blank were mostly more negative than the measured ones.", "threshold_shift_of_all_cells_V": {"mean": -0.288, "standard_error": 0.073, "cells": 123, "mean_from_the_stack_with_no_layer": -0.022}, "r2SCAN": {"vacuum_step_hafnia_less_silica_eV": -0.631, "slab_gap_eV": 2.635, "highest_filled_state_shares": {"Si": 0.0, "O": 0.95, "Hf": 0.05, "Sn": 0.0, "Sr": 0.0}, "lowest_empty_state_shares": {"Si": 0.04, "O": 0.59, "Hf": 0.02, "Sn": 0.32, "Sr": 0.02}, "threshold_shift_V": -0.895, "largest_force_left_eV_per_angstrom": 0.061, "dopants": {"Sn": {"effective_coordination_number": 4.87, "oxygen_bond_angstrom": 2.035, "share_of_its_oxygens_on_Si": 0.39, "share_of_its_oxygens_on_Hf": 0.39}, "Sr": {"effective_coordination_number": 5.19, "oxygen_bond_angstrom": 2.547, "share_of_its_oxygens_on_Si": 0.45, "share_of_its_oxygens_on_Hf": 0.45}}, "Si_O_Si_bridges": 41, "oxygens_on_one_Si": 14, "O_O_bonds": 0}, "structure_from_the_learned_potentials": {"cell_angstrom": [10.5, 10.5, 29.0], "elements": "Si Si O O Si O Si O Si Si O O O O O O Si O O Si O O Si O O O O O Si O O O O Si O O Si Si O O Si O Si Si O O Si Si O O O O O O Si O O O O O O O Si O O Si O Si Si O O Si O O O Hf Hf O Hf Hf O Hf Hf O O O O O O Hf O O O O O O O O O Hf Hf O O O Hf Hf O O O Hf O O O O Hf O Hf O O Hf Hf O Hf Hf Hf Hf O O O O O Hf O Hf O O O O O Hf O O O Hf Sn O O O Sr Sn O Sn O O Sn O O O Sn Sr Sn O O O O O", "tags": "1010111100011110001000011011000000011001111000111010100111000110000100011122122211121221221112212221211211121222212111221211212111222211212111221111111111111111111111", "positions_angstrom": [[1.572, 4.47, 12.69], [3.743, 7.962, 6.154], [4.735, 3.851, 14.918], [6.683, 7.696, 8.049], [9.595, 4.838, 10.861], [1.173, 7.802, 9.484], [7.898, 9.76, 10.926], [2.717, 5.601, 9.248], [7.82, 4.75, 7.207], [2.595, 2.684, 7.483], [5.491, 1.182, 6.32], [2.013, 4.064, 14.261], [8.185, 5.291, 16.99], [2.283, 0.497, 12.286], [6.577, 9.715, 9.952], [7.615, 5.301, 8.725], [2.109, 6.927, 8.463], [10.08, 1.79, 8.319], [6.342, 6.438, 10.579], [6.416, 6.373, 8.933], [4.412, 10.348, 8.282], [3.906, 3.559, 7.802], [4.159, 0.345, 6.746], [8.436, 0.749, 11.19], [7.557, 9.365, 12.487], [9.396, 4.462, 7.043], [4.319, 1.635, 13.493], [4.624, 0.709, 10.869], [6.806, 7.455, 6.437], [1.114, 6.364, 7.331], [6.284, 1.548, 8.816], [2.072, 2.208, 8.919], [2.573, 7.153, 5.301], [4.028, 4.717, 8.923], [5.128, 5.672, 8.27], [10.374, 3.737, 9.945], [10.013, 7.777, 9.547], [6.64, 1.864, 7.251], [7.368, 5.939, 6.181], [1.842, 3.046, 11.937], [1.096, 1.591, 12.066], [0.06, 4.935, 12.236], [10.149, 8.743, 15.208], [9.496, 8.738, 6.509], [3.752, 9.564, 5.854], [1.523, 3.654, 6.81], [3.951, 0.52, 12.341], [0.521, 2.314, 9.471], [5.019, 4.246, 10.301], [0.493, 5.216, 5.114], [8.002, 4.481, 11.196], [6.892, 3.44, 6.974], [0.604, 7.259, 18.347], [9.544, 8.254, 8.07], [1.056, 6.641, 5.739], [9.679, 6.29, 10.128], [9.14, 8.772, 10.483], [0.502, 1.224, 10.631], [3.296, 7.754, 7.718], [2.926, 1.389, 6.592], [8.011, 1.134, 6.854], [5.488, 7.115, 18.179], [9.201, 5.731, 15.801], [10.473, 7.84, 5.556], [5.292, 7.533, 5.821], [9.605, 1.288, 6.825], [10.063, 10.273, 6.444], [5.452, 0.315, 9.496], [0.107, 3.94, 6.106], [7.954, 8.522, 5.967], [10.096, 2.412, 5.717], [6.328, 4.86, 11.196], [3.224, 2.361, 19.731], [8.458, 9.292, 20.02], [1.833, 3.969, 22.069], [8.553, 0.468, 23.451], [6.839, 2.131, 18.285], [4.552, 7.473, 21.876], [3.306, 0.47, 23.461], [5.967, 2.219, 22.351], [1.93, 0.942, 15.023], [1.548, 9.249, 18.318], [1.75, 2.104, 18.368], [9.804, 3.972, 21.865], [8.058, 0.414, 18.143], [9.803, 0.47, 21.869], [4.602, 2.223, 23.827], [6.307, 8.838, 16.522], [4.552, 0.473, 21.873], [0.72, 5.72, 22.351], [0.469, 2.219, 20.235], [3.104, 9.166, 20.054], [3.072, 6.145, 16.074], [9.801, 7.471, 21.866], [1.832, 7.472, 22.071], [0.824, 4.018, 18.326], [9.85, 2.222, 23.825], [7.41, 9.221, 23.875], [7.41, 5.716, 23.88], [6.98, 9.234, 18.472], [5.967, 9.22, 22.353], [8.317, 5.009, 14.532], [9.064, 9.87, 14.737], [2.16, 2.22, 23.886], [9.639, 7.454, 19.758], [9.499, 0.535, 19.674], [3.196, 5.512, 19.122], [2.161, 9.22, 23.886], [2.848, 0.355, 18.196], [3.305, 7.47, 23.463], [7.082, 0.47, 22.059], [4.552, 3.977, 21.875], [1.832, 0.47, 22.073], [5.642, 9.14, 20.058], [0.72, 2.219, 22.354], [5.735, 2.182, 20.178], [7.036, 5.789, 18.536], [5.609, 5.758, 20.283], [9.852, 9.216, 23.825], [8.556, 7.466, 23.452], [8.658, 0.638, 13.195], [7.409, 2.217, 23.874], [4.228, 0.396, 19.702], [4.135, 7.436, 19.722], [0.719, 9.219, 22.354], [9.928, 4.044, 19.817], [7.082, 3.97, 22.061], [5.546, 0.521, 18.143], [0.355, 0.603, 18.22], [8.531, 2.558, 19.364], [7.079, 7.468, 22.067], [3.305, 3.97, 23.462], [9.851, 5.717, 23.822], [8.555, 3.967, 23.45], [0.431, 5.758, 20.351], [0.239, 5.413, 16.09], [4.602, 5.72, 23.837], [0.784, 8.618, 13.973], [2.159, 5.72, 23.882], [4.479, 3.999, 19.773], [0.425, 9.232, 20.076], [3.707, 9.379, 15.721], [4.604, 9.222, 23.832], [5.965, 5.717, 22.358], [6.796, 3.64, 14.592], [5.175, 6.836, 14.698], [6.032, 4.834, 12.802], [10.429, 1.54, 13.146], [5.819, 0.332, 15.415], [1.675, 5.728, 17.56], [3.105, 7.897, 17.931], [3.093, 2.5, 14.994], [4.088, 9.568, 13.06], [5.901, 4.04, 18.339], [4.55, 7.742, 16.445], [8.484, 5.538, 19.863], [2.723, 5.64, 12.542], [0.568, 9.055, 16.485], [3.766, 5.502, 14.262], [7.272, 7.219, 13.542], [2.407, 9.674, 14.298], [2.813, 2.955, 16.878], [9.198, 7.336, 15.268], [8.118, 7.548, 18.347], [6.821, 2.515, 16.292], [7.304, 1.925, 13.742]]}, "structure_after_r2SCAN": {"cell_angstrom": [10.5, 10.5, 29.0], "elements": "Si Si O O Si O Si O Si Si O O O O O O Si O O Si O O Si O O O O O Si O O O O Si O O Si Si O O Si O Si Si O O Si Si O O O O O O Si O O O O O O O Si O O Si O Si Si O O Si O O O Hf Hf O Hf Hf O Hf Hf O O O O O O Hf O O O O O O O O O Hf Hf O O O Hf Hf O O O Hf O O O O Hf O Hf O O Hf Hf O Hf Hf Hf Hf O O O O O Hf O Hf O O O O O Hf O O O Hf Sn O O O Sr Sn O Sn O O Sn O O O Sn Sr Sn O O O O O", "tags": "1010111100011110001000011011000000011001111000111010100111000110000100011122122211121221221112212221211211121222212111221211212111222211212111221111111111111111111111", "positions_angstrom": [[1.441, 4.466, 12.616], [3.743, 7.962, 6.154], [4.563, 3.922, 14.77], [6.683, 7.696, 8.049], [9.527, 4.816, 10.803], [1.162, 7.79, 9.485], [7.869, 9.752, 10.877], [2.717, 5.602, 9.237], [7.82, 4.75, 7.207], [2.595, 2.684, 7.483], [5.491, 1.182, 6.32], [1.872, 4.039, 14.17], [8.046, 5.316, 16.827], [2.229, 0.537, 12.23], [6.552, 9.691, 9.903], [7.615, 5.301, 8.725], [2.109, 6.927, 8.463], [10.08, 1.79, 8.319], [6.323, 6.419, 10.572], [6.416, 6.373, 8.933], [4.412, 10.348, 8.282], [3.906, 3.559, 7.802], [4.159, 0.345, 6.746], [8.421, 0.744, 11.078], [7.473, 9.426, 12.434], [9.396, 4.462, 7.043], [4.27, 1.593, 13.459], [4.615, 0.707, 10.849], [6.806, 7.455, 6.437], [1.114, 6.364, 7.331], [6.284, 1.548, 8.816], [2.072, 2.208, 8.919], [2.573, 7.153, 5.301], [4.028, 4.717, 8.923], [5.128, 5.672, 8.27], [10.351, 3.747, 9.889], [10.003, 7.765, 9.548], [6.64, 1.864, 7.251], [7.368, 5.939, 6.181], [1.789, 3.082, 11.823], [1.055, 1.63, 12.012], [-0.081, 4.886, 12.204], [10.025, 8.782, 14.975], [9.496, 8.738, 6.509], [3.752, 9.564, 5.854], [1.523, 3.654, 6.81], [3.89, 0.491, 12.294], [0.519, 2.326, 9.458], [4.995, 4.215, 10.264], [0.493, 5.216, 5.114], [7.947, 4.409, 11.102], [6.892, 3.44, 6.974], [0.363, 7.319, 18.087], [9.544, 8.254, 8.07], [1.056, 6.641, 5.739], [9.644, 6.275, 10.095], [9.104, 8.741, 10.481], [0.466, 1.215, 10.592], [3.296, 7.754, 7.718], [2.926, 1.389, 6.592], [8.011, 1.134, 6.854], [5.266, 7.167, 17.96], [9.026, 5.775, 15.609], [10.473, 7.84, 5.556], [5.292, 7.533, 5.821], [9.605, 1.288, 6.825], [10.063, 10.273, 6.444], [5.445, 0.315, 9.488], [0.107, 3.94, 6.106], [7.954, 8.522, 5.967], [10.096, 2.412, 5.717], [6.304, 4.824, 11.14], [2.924, 2.402, 19.537], [8.163, 9.338, 19.772], [1.521, 4.0, 21.818], [8.24, 0.499, 23.2], [6.558, 2.145, 18.058], [4.239, 7.505, 21.624], [2.994, 0.501, 23.209], [5.654, 2.251, 22.099], [1.799, 1.009, 14.915], [1.327, 9.301, 18.127], [1.469, 2.134, 18.173], [9.491, 4.003, 21.614], [7.803, 0.441, 17.865], [9.49, 0.502, 21.618], [4.29, 2.255, 23.576], [6.176, 8.799, 16.256], [4.239, 0.505, 21.622], [0.407, 5.751, 22.1], [0.168, 2.245, 19.974], [2.804, 9.228, 19.857], [2.812, 6.234, 15.943], [9.488, 7.502, 21.614], [1.52, 7.503, 21.819], [0.506, 4.025, 18.079], [9.538, 2.254, 23.574], [7.098, 9.252, 23.623], [7.097, 5.747, 23.628], [6.733, 9.259, 18.242], [5.654, 9.251, 22.102], [8.12, 5.089, 14.369], [8.946, 9.958, 14.642], [1.847, 2.252, 23.635], [9.381, 7.484, 19.518], [9.218, 0.569, 19.419], [2.913, 5.562, 18.87], [1.848, 9.252, 23.634], [2.594, 0.422, 17.969], [2.992, 7.502, 23.211], [6.769, 0.501, 21.808], [4.24, 4.009, 21.624], [1.519, 0.501, 21.821], [5.351, 9.163, 19.814], [0.407, 2.251, 22.103], [5.43, 2.212, 19.911], [6.782, 5.813, 18.306], [5.311, 5.786, 20.029], [9.539, 9.248, 23.574], [8.243, 7.498, 23.2], [8.615, 0.722, 13.078], [7.096, 2.249, 23.623], [3.961, 0.444, 19.467], [3.886, 7.506, 19.499], [0.406, 9.251, 22.102], [9.607, 4.073, 19.574], [6.77, 4.001, 21.809], [5.294, 0.518, 17.899], [0.094, 0.599, 17.975], [8.232, 2.569, 19.141], [6.766, 7.499, 21.816], [2.992, 4.001, 23.21], [9.538, 5.749, 23.571], [8.242, 3.999, 23.199], [0.136, 5.784, 20.076], [0.068, 5.433, 15.84], [4.289, 5.752, 23.586], [0.597, 8.715, 13.676], [1.846, 5.752, 23.63], [4.192, 4.037, 19.512], [0.13, 9.256, 19.843], [3.606, 9.496, 15.556], [4.291, 9.254, 23.58], [5.652, 5.749, 22.107], [6.629, 3.687, 14.411], [4.92, 6.864, 14.538], [5.973, 4.806, 12.718], [10.378, 1.624, 13.077], [5.824, 0.302, 15.133], [1.402, 5.726, 17.372], [2.938, 8.04, 17.729], [3.011, 2.516, 14.931], [3.96, 9.521, 12.957], [5.645, 4.069, 18.096], [4.35, 7.822, 16.256], [8.174, 5.562, 19.668], [2.535, 5.678, 12.464], [0.588, 9.084, 16.154], [3.505, 5.536, 14.203], [7.033, 7.302, 13.479], [2.22, 9.712, 14.216], [2.638, 3.069, 16.775], [9.066, 7.395, 15.092], [7.875, 7.566, 18.129], [6.586, 2.539, 16.071], [7.253, 2.007, 13.562]]}, "run_times": ["melt and quench of 2 cells with the learned potential PET-MAD, 64 runs (166 atoms): 2,169 to 5,450 s each on 4 vCPUs (AMD EPYC, Intel Xeon).", "r²SCAN relaxation, 127 runs (166 atoms): 110 to 1,096 s each on 16 vCPUs (AMD EPYC, Intel Xeon).", "HSE06 single point, 4 runs (166 atoms): 696 to 1,161 s each on 16 vCPUs (Intel Xeon)."]}